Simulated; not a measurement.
{"formula": "Tl2CdNpCl8", "space_group": "P2/m", "property": "effective masses", "method": {"name": "r²SCAN+rVV10 without spin–orbit coupling or phonons, as the bare bands' conductivity masses, averaged over each edge's carriers at 300 K", "program": "The DFT code and BoltzTraP2 26.3.1", "known_error": "We have no test on magnets or on bands as narrow as its electrons', whose masses depend strongly on the functional, and whose real carriers often hop as small polarons."}, "notes": ["A carrier's mass is the harmonic mean over directions.", "The distance to the next band is the least at one k-point, among the states within 0.1 eV of the edge.", "A density-of-states mass is that of one band with both spins which would hold as many carriers.", "The moments are held in their order, which a real crystal may have lost at 300 K. Another order, even of nearly the same energy, can halve or double a heavy mass.", "Values are capped at 50 mₑ. A heavier mass is only rough, and the interpolation's noise can make it far too light.", "In reality an actinide's 5f bands are much changed by spin–orbit coupling and by correlation, which are left out, so the figures for any edge that is made of them are only a rough guide.", "Coordinates of k are in the reciprocal axes of the conventional cell.", "The remaining notes are on the crystal's structure and ground state.", "A partly filled 5f shell has several states in r²SCAN, and a calculation can end in one that is up to 0.1 eV per atom above the lowest, with another gap and another ranking of the magnetic orders.", "The ground state's moments on neptunium are the spins alone, without the orbital moments that spin–orbit coupling brings. The real moments on neptunium, and their order, may be quite different, or they may vanish.", "r²SCAN puts the filled 5f levels of neptunium too high and the empty ones too low, so the real gap may be much wider than r²SCAN's, as it was by 1.5 to 2 eV in our tests of three dioxides. The ground state leaves out spin–orbit coupling, which may narrow its gap.", "r²SCAN+rVV10 can choose the wrong magnetic order, or give one to a crystal that really has none."], "caution": "Some of these results are doubtful; see the notes after them.", "structure": {"cell": {"a": 6.28, "b": 8.198, "c": 7.208, "beta": 90.94}, "sites": [["Tl", "2i", 0, 0.2345, 0], ["Cd", "1g", 0.5, 0, 0.5], ["Np", "1h", 0.5, 0.5, 0.5], ["Cl", "2m", 0.3099, 0, 0.2032], ["Cl", "2n", 0.2978, 0.5, 0.1845], ["Cl", "4o", 0.2525, 0.2655, 0.6211]], "relaxed_in": "r²SCAN+rVV10", "starting_structure": "a calculated one from the Alexandria database"}, "values": {"electron_mass_mₑ": 13, "electron_masses_by_direction_mₑ": {"along [101]": 8.8, "along b": 9.6, "at 8° from [10−1]": "over 50"}, "electron_density_of_states_mass_mₑ": 6.9, "effective_density_of_conduction_states_at_300_K_per_cm3": 4.5e+20, "conduction_bottom_at": "zone-boundary point k = (0, 0.5, 0.5)", "distance_to_the_next_conduction_band_of_its_spin_eV": 0.0, "distance_to_the_conduction_bottom_of_the_other_spin_eV": 0.57, "hole_mass_mₑ": 2.2, "hole_masses_by_direction_mₑ": {"at 2° from the normal to the ab plane": 1.5, "along b": 2.0, "at 2° from a": 5.5}, "hole_density_of_states_mass_mₑ": 1.5, "effective_density_of_valence_states_at_300_K_per_cm3": 4.6e+19, "valence_top_at": "Γ", "distance_to_the_next_valence_band_of_its_spin_eV": 0.16, "distance_to_the_valence_top_of_the_other_spin_eV": 0.18}, "ground_state": {"method": "r²SCAN+rVV10", "program": "dft", "energy_above_hull_meV_per_atom": 77, "magnetic_order": "ferromagnetic", "kind_of_order_is_decided_in_this_method": false}, "notes_on_the_results": {"notes": ["Electrons, whose edge lies at the zone-boundary point k = (0, 0.5, 0.5): 8.80 mₑ along [101], 9.55 along b and 51 at 8° from [10−1], with a harmonic mean of 12.6. Their density-of-states mass, that of one band with both spins which would hold as many carriers as all their valleys do, is 6.87 mₑ. At the edge's own wavevector, the next band of its spin lies 0.16 eV higher. Among the states within 0.1 eV of the edge, that vertical distance falls to zero. The other spin's edge lies about 0.57 eV higher.", "HSE06 puts the valence top at zone-boundary point k = (0.5, 0, 0), so the holes' masses may differ from these.", "The gap of these bands, 1.53 eV, is well under HSE06's, 2.70, so their edges may be other states than the real ones, or have other shapes.", "The remaining notes are on the crystal's structure and ground state.", "The magnetic order is undecided, since the lowest states are too close to rank with confidence.", "The gap depends on the order: in r²SCAN+rVV10 and on the same k-points, another state, with opposed spins and no net moment, has a gap that is 0.10 eV wider.", "The magnetic order is in doubt, since the runs that ranked the orders may have filled the orbitals differently."]}, "run_times": {"this_property": ["r²SCAN+rVV10 single point with band energies, 5 runs (12 atoms, 108 k-points, spin-polarised): from 77 s (bands at 145 k-points) to 3.0 min (bands at 292 k-points) on 16 vCPUs (Intel Xeon), summing to 9.8 min.", "BoltzTraP2, band interpolation and Boltzmann transport (12 atoms, 11 bands, 449 irreducible k-points): 6 s on 4 vCPUs (Intel Xeon).", "Together these used 2.6 vCPU-hours."]}}